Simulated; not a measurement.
{"formula": "LuMoO4Br", "space_group": "P-1", "property": "orbital make-up of the electronic states", "method": {"name": "r²SCAN, with Löwdin's projections of the states", "program": "our DFT code", "known_error": "In our tests on 61 crystals, our DFT code and VASP agreed within 0.05 eV on a centre and 1 point on a share nine times in ten, but another choice of orbitals often changes a share by 10 to 60% of itself, and typically moves a centre by 0.1 eV, or by 0.3 for an early metal's d and 0.7 for a metal's p."}, "notes": ["Our DFT code projects the states on free atoms' orbitals, made orthogonal by Löwdin's method, and our own script averages over energy, so counts and shares are approximate.", "A shell's centre is the mean energy of the middle 80% of its filled states, over all its element's atoms, and its marks are the means around their 10% and 90% points. Its count includes its share of the bonds, so a formally empty shell has one too.", "What a shell has below the lowest energy that is counted, as in the 2s bands of N, O and F, is left out, so its count can be short.", "Energies are from the valence-band top, and states are counted down to −12 eV. A shell may have gaps between its marks, so its centre is a mean and needn't be a level. Weight in a distant band can pull a mark far out, and the centre too.", "The shares of the highest filled and the lowest empty state are means over any states that are degenerate with them. Those within 0.3 eV can differ, since a flatter band nearby can outweigh that state.", "The rest of the states lies in shells that aren't named, such as most elements' outer s, or in no orbital, as between the atoms. Most metals' empty p shells aren't projected on, so their neighbours' counts and shares take in part of that weight.", "The d shell of Lu is wide enough to take in part of the neighbours' states, so its weight in the filled states can be too high.", "r²SCAN puts Lu's filled 4f levels too high, so their centre is too shallow.", "These states are calculated without spin–orbit coupling, which would split Br 4p and Lu 4f.", "The remaining notes are on the crystal's structure and ground state.", "The gap in r²SCAN is typically 20 to 30% too narrow, by our tests."], "structure": {"cell": {"a": 6.898, "b": 7.149, "c": 10.682, "alpha": 102.41, "beta": 108.07, "gamma": 95.56}, "sites": [["Lu", "2i", 0.1231, 0.3335, 0.2339], ["Lu", "2i", 0.1693, 0.0949, 0.7308], ["Mo", "2i", 0.2249, 0.8171, 0.1342], ["Mo", "2i", 0.2713, 0.582, 0.6269], ["O", "2i", 0.0893, 0.0093, 0.1859], ["O", "2i", 0.1546, 0.625, 0.1992], ["O", "2i", 0.1569, 0.7754, 0.7043], ["O", "2i", 0.1517, 0.7365, 0.9571], ["O", "2i", 0.1669, 0.5006, 0.4477], ["O", "2i", 0.2295, 0.3877, 0.6969], ["O", "2i", 0.4622, 0.3468, 0.331], ["O", "2i", 0.4932, 0.8952, 0.204], ["Br", "2i", 0.2345, 0.9881, 0.4776], ["Br", "2i", 0.3132, 0.2782, 0.0148]], "relaxed_in": "r²SCAN", "starting_structure": "a calculated one from the Materials Project"}, "values": {"filled_shells": {"Lu 5d": {"electrons_per_atom": 1.2, "centre_eV": -3.86, "lower_mark_eV": -5.9, "upper_mark_eV": -1.4}, "Lu 4f": {"electrons_per_atom": 14.0, "centre_eV": -3.4, "lower_mark_eV": -3.7, "upper_mark_eV": -3.0}, "Mo 4d": {"electrons_per_atom": 3.4, "centre_eV": -5.42, "lower_mark_eV": -6.2, "upper_mark_eV": -4.1}, "O 2p": {"electrons_per_atom": 4.7, "centre_eV": -3.77, "lower_mark_eV": -5.8, "upper_mark_eV": -2.0}, "Br 4p": {"electrons_per_atom": 5.4, "centre_eV": -1.32, "lower_mark_eV": -3.1, "upper_mark_eV": -0.6}}, "shares_within_0.3_eV_of_the_valence_band_top_percent": {"Br 4p": 92, "Lu 5d": 4, "O 2p": 2, "Lu 4f": 1, "the rest": 2}, "shares_within_0.3_eV_of_the_conduction_band_bottom_percent": {"Mo 4d": 54, "O 2p": 28, "Lu 5d": 13, "Br 4p": 1, "the rest": 4}, "shares_of_the_highest_filled_state_percent": {"Br 4p": 92, "Lu 5d": 4, "O 2p": 2, "Lu 4f": 1, "the rest": 1}, "shares_of_the_lowest_empty_state_percent": {"Mo 4d": 54, "O 2p": 23, "Lu 5d": 19, "Br 4p": 2, "the rest": 3}}, "ground_state": {"method": "r²SCAN", "program": "our DFT code", "energy_above_hull_meV_per_atom": 0, "magnetic_order": "none"}, "run_times": {"this_property": ["Our DFT code, r²SCAN single point with density of states (28 atoms, 48 k-points, 432-point k-mesh for the density of states): 2.0 min on 16 vCPUs (AMD EPYC)."]}}